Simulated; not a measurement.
{"formula": "CaLaCuGaO5", "space_group": "Cm", "property": "band gap", "method": {"name": "HSE06, without phonons or spin–orbit coupling", "program": "dft", "known_error": "In our tests on nine magnetic oxides of copper, HSE06's gap was always wider than the measured one, by 1.4 eV on average."}, "notes": ["Excitations within a partly filled d shell can absorb light far below this gap.", "Coordinates of k are in the reciprocal axes of the conventional cell.", "The remaining notes are on the crystal's structure and ground state.", "r²SCAN can choose the wrong magnetic order, or give one to a crystal that really has none."], "structure": {"cell": {"a": 7.627, "b": 16.072, "c": 5.289, "beta": 133.7}, "sites": [["Ca", "4b", 0, 0.1413, 0], ["La", "4b", 0.0449, 0.3537, 0.0379], ["Cu", "4b", 0.0254, 0.2492, 0.5169], ["Ga", "2a", 0.0867, 0, 0.6145], ["Ga", "2a", 0.4596, 0, 0.4814], ["O", "2a", 0.1454, 0, 0.0259], ["O", "2a", 0.4052, 0, 0.7862], ["O", "4b", 0.0979, 0.4003, 0.5488], ["O", "4b", 0.2706, 0.241, 0.0155], ["O", "4b", 0.2765, 0.2416, 0.5179], ["O", "4b", 0.4607, 0.4001, 0.4014]], "relaxed_in": "r²SCAN", "starting_structure": "a calculated one from the Alexandria database"}, "values": {"band_gap_eV": 3.13, "gap_type": "indirect", "valence_top_at": "zone-boundary point k = (0.5, 0.5, 0)", "conduction_bottom_at": "zone-boundary point k = (1, 0, −0.5)", "least_direct_gap_eV": 3.65, "least_direct_gap_at": "zone-boundary point k = (1, 0, −0.5)", "sizes_of_the_largest_moments_within_atomic_spheres_μB": {"Cu": 0.68}}, "ground_state": {"method": "r²SCAN", "program": "dft", "energy_above_hull_meV_per_atom": 42, "band_gap_eV": 0.77, "magnetic_order": "antiferromagnetic"}, "run_times": {"this_property": ["HSE06 single point with band energies (18 atoms, 32 k-points, bands at 4 k-points, spin-polarised): 60 s on 16 vCPUs (AMD EPYC)."]}}